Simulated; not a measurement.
{"formula": "Bi3AlS6", "space_group": "Cmc2_1", "property": "electric field gradients and quadrupole couplings", "method": {"name": "r²SCAN+rVV10", "program": "dft", "known_error": "In our tests on 74 crystals, 83 quadrupole couplings of various elements lay typically 10% from the measured ones, and within 25% four times in five, though small ones can be far off."}, "notes": ["The gradients are for atoms at rest. Vzz is the tensor's principal value of largest size. A coupling is the size of eQVzz/h, for the isotope's tabulated quadrupole moment Q (Stone, IAEA, INDC(NDS)-0833, 2021, and for Bi arXiv:2503.19488). A site's number counts its element's sites in the structure's order. The gradients are calculated with harder PAW data than usual, which can change the gradients at elements other than Bi by about a tenth.", "Spin–orbit coupling is left out, which can move the gradients at and beside Bi. In our tests it moved some heavy elements' by next to nothing, and Bi's in Bi₂Se₃ by over half.", "The remaining notes are on the crystal's structure and ground state.", "Without spin–orbit coupling, the gap in r²SCAN+rVV10 of a compound of Pb, Bi or Po can be far wider than the real one, as it is in PbTe and Bi₂Te₃.", "With spin–orbit coupling a gap in r²SCAN+rVV10 is usually too narrow, so it needn't be nearer the real one than the gap without."], "values": {"sites": {"Bi1": {"Vzz_1e21_V_per_m2": 8.49, "asymmetry": 0.33, "Vzz_axis": "towards a neighbouring S", "isotope": "209Bi", "quadrupole_coupling_size_MHz": 86.7, "highest_NQR_line_MHz": 14.3}, "Bi2": {"Vzz_1e21_V_per_m2": -16.0, "asymmetry": 0.58, "Vzz_axis": "towards a neighbouring S", "isotope": "209Bi", "quadrupole_coupling_size_MHz": 163, "highest_NQR_line_MHz": 26.5}, "Al": {"Vzz_1e21_V_per_m2": -1.24, "asymmetry": 0.04, "isotope": "27Al", "quadrupole_coupling_size_MHz": 4.4, "highest_NQR_line_MHz": 1.32}, "S1": {"Vzz_1e21_V_per_m2": 4.05, "asymmetry": 0.33, "isotope": "33S", "quadrupole_coupling_size_MHz": 6.79, "highest_NQR_line_MHz": 3.45}, "S2": {"Vzz_1e21_V_per_m2": 0.83, "asymmetry": 0.05, "isotope": "33S", "quadrupole_coupling_size_MHz": 1.39, "highest_NQR_line_MHz": 0.696}, "S3": {"Vzz_1e21_V_per_m2": 3.57, "asymmetry": 0.54, "isotope": "33S", "quadrupole_coupling_size_MHz": 5.99, "highest_NQR_line_MHz": 3.13}, "S4": {"Vzz_1e21_V_per_m2": 4.61, "asymmetry": 0.65, "isotope": "33S", "quadrupole_coupling_size_MHz": 7.74, "highest_NQR_line_MHz": 4.14}}}, "structure": {"cell": {"a": 10.965, "b": 13.591, "c": 6.534}, "sites": [["Bi", "4a", 0, 0.1032, 0], ["Bi", "8b", 0.1858, 0.396, 0.0675], ["Al", "4a", 0, 0.3018, 0.6145], ["S", "4a", 0, 0.2801, 0.2763], ["S", "4a", 0, 0.454, 0.7527], ["S", "8b", 0.1609, 0.027, 0.2866], ["S", "8b", 0.163, 0.2357, 0.7781]], "relaxed_in": "r²SCAN+rVV10", "starting_structure": "a calculated one from the Alexandria database"}, "ground_state": {"method": "r²SCAN+rVV10", "program": "dft", "energy_above_hull_meV_per_atom": 36, "magnetic_order": "none"}, "notes_on_the_results": {"notes": ["By Löwdin's projections, Bi1's p orbital along the axis of Vzz holds 0.69 electrons, and the two across it 0.70 each on average; Bi2's p orbital along the axis of Vzz holds 0.72 electrons, and the two across it 0.69 each on average. These counts move charge from anions to cations, so they compare only between sites with like neighbours, and to about 0.03 electron. In our tests an imbalance of under 0.2 electron followed the gradient poorly."]}, "run_times": {"this_property": ["r²SCAN+rVV10 single point with electric field gradients (20 atoms, 90 k-points, 800 eV cutoff): 38 s on 16 vCPUs (AMD EPYC).", "r²SCAN+rVV10 single point (20 atoms, 90 k-points): 22 s on 16 vCPUs (AMD EPYC).", "Together these used 16 vCPU-minutes."]}}